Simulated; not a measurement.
{"subject": "Diffusion of one Cu adatom on Cu(100) with Sb in a quarter of its top layer", "series": ["Adatoms on Cu(100) with Sb in a quarter of its top layer, in which the adatom changes", "Cu adatoms on Cu(100), with a solute in a quarter of its top layer, in which the solute changes"], "substrate": "The cell has Cu₇₆Sb₄ and one adatom, in 10.07 × 10.07 Å at 90°, and is 22.6 Å high. It was cut from the fcc crystal (a = 3.561 Å in r²SCAN+rVV10), with close-packed rows along x, and its lowest 32 atoms are held. The added element's arrangement is a chosen model, p(2×2), and wasn't compared with others, such as mixed, clustered or misfitted ones. The clean slab was relaxed in each semilocal method, also from one random shake, which found nothing lower by over 0.02 eV. No other reconstruction was tried, whatever the real face does.", "method": {"r²SCAN+rVV10": "Plane-wave PAW in the DFT code, with a cutoff of 450 eV (the middle of a smooth one), 3 × 3 k-points centred on Γ, Gaussian smearing of 0.15 eV extrapolated to zero, and a dipole correction. Sites and saddles were run without spin, unless a test of each found a lower magnetic state. Each site and saddle is converged to 0.03 eV/Å on DFT's own forces, and each saddle's DFT curvature along its path is negative or nearly zero, unless a doubt says otherwise. Forces had an SCF tolerance of 1e-6 eV an atom, which is looser than the default. Each energy had the default, and the program's search for lower electronic states.", "PBEsol": "Converged in the same way at its own lattice constant (+0.1%), with a cutoff of 420 eV. Its points began at r²SCAN+rVV10's, and it had no search of its own for other sites or paths.", "RPBE": "Converged in the same way at its own lattice constant (+3.2%), with a cutoff of 420 eV. Its points began at r²SCAN+rVV10's, and it had no search of its own for other sites or paths.", "search": "The learned potential PET-MAD-S v1.6.0, corrected to this case's 20 r²SCAN+rVV10 points, proposed the structures. From 9 unlike places it found 1 site and traced 2 paths between sites, and 5 exchanges with one surface atom, of which DFT followed the lowest if it came within about 0.6 eV of the hops. Every energy here is DFT's, but which sites a saddle joins, and the stability of each point in other directions, rest on that corrected potential.", "left_out": "The energies have no zero-point or thermal part, and no spin–orbit coupling. The cell is neutral, and the surface has no defects but those named."}, "known_errors": ["No measurement on a strained, capped, alloyed or partly covered metal was compared. Against 87 measured barriers on flat faces, mostly of metals, r²SCAN+rVV10's median error is 26% (0.08 eV), more often too high than too low, which misses our mark of 20%. Between cases that share an adatom or a substrate and differ by over 0.1 eV, it has the right order in 169 of 186 pairs, with a mean error of 47% of the mean difference. The measurements have errors too, and those of different laboratories sometimes differ severalfold. On the 67 that all three have, the median errors are 25% in r²SCAN+rVV10, 26% in PBEsol and 19% in RPBE.", "Against 26 measured adsorption energies of metal atoms, nearly all on metals, r²SCAN+rVV10's median error is 26% (0.53 eV; always guessing the measured median gives 15%), and it binds too strongly in 21. That misses our mark of 10%.", "A harder search from other starts, begun on another potential, was made for 24 random cases of this sort. It changed none of 31 barriers by over 0.03 eV, and 2 more had a value in only one of the searches. Rearranged structures are only met by chance, and it met one over 0.1 eV below the usual search's lowest in 1 of those cases. In one its lowest site was 1.6 eV (20%) higher.", "In 15 random cases on flat metals, two more layers with a finer k-mesh and more vacuum changed barriers by a mean of 0.01 eV (2% of their mean size) and at most 0.03 eV, and adsorption energies by a mean of 0.04 eV (1% or less of their mean size) and at most 0.14 eV. In 1 case the larger cell gave no barrier. In one more the two cells' lowest sites were unlike structures, 2.8 eV apart.", "In 11 random cases on flat metals, a wider cell changed barriers by a mean of 0.01 eV (3% of their mean size) and at most 0.07 eV, and adsorption energies by a mean of 0.04 eV (1% of their mean size) and at most 0.11 eV. In one more the two cells' lowest sites were unlike structures, 1.1 eV apart."], "meanings": "An adsorption energy is from the clean slab and the free atom, and is negative where the atom binds. A barrier for hopping is the highest saddle on the lowest route that was found from the adatom's lowest site to a copy of it, less that site's energy. A structure counts as rearranged, and not as a site, if an atom of the slab has left its place, or if the adatom lies over 2 Å below where it would touch the slab from above (by covalent radii). In an exchange the adatom takes a surface atom's place, and that atom becomes the adatom. Its barrier also counts from the lowest site.", "doubts": ["Some of these results are doubtful; see the notes after them."], "energies_eV": {"barrier for hopping, in the easiest direction": {"r²SCAN+rVV10": 0.414, "PBEsol": 0.453, "RPBE": 0.34}, "barrier for exchange with a surface atom": {"r²SCAN+rVV10": 0.187, "PBEsol": 0.276, "RPBE": 0.166}, "adsorption energy": {"r²SCAN+rVV10": -2.904, "PBEsol": -2.899, "RPBE": -2.067}, "adsorption energy in the rearranged structure": {"r²SCAN+rVV10": -3.769}}, "agreement_between_methods": ["The barrier for hopping spans 0.113 eV among these 3 methods, or 28% of their mean size.", "The adsorption energy spans 0.837 eV among these 3 methods, or 32% of their mean size.", "Of the easiest hop and exchange, exchange is lower in r²SCAN+rVV10, PBEsol and RPBE.", "They agree on the sign of each energy that more than one of them gives."], "rates_per_second": {"about": "At 25, 100, 250 and 400 °C, for crossing one copy of that saddle from the site that its barrier counts from, by transition-state theory with no tunnelling or recrossing. Every method takes r²SCAN+rVV10's prefactors, which treat the adatom alone, on a held slab, as a quantum harmonic oscillator. The prefactors haven't been checked against measurements, and an error of 0.1 eV in a barrier changes a rate 49-fold at 25 °C and 5.6-fold at 400 °C.", "hopping, in the easiest direction": {"prefactor": "3.8e12, 3.8e12, 3.8e12, 3.8e12 (from vibrations of 3.1, 4.3 and 5.0 THz at the site, and 3.2 and 5.6 THz across the saddle)", "r²SCAN+rVV10": "3.8e5, 9.7e6, 3.9e8, 3.0e9", "PBEsol": "8.4e4, 2.9e6, 1.6e8, 1.5e9", "RPBE": "6.8e6, 9.7e7, 2.0e9, 1.1e10", "fastest_over_slowest": "81, 34, 12, 7"}, "exchange with a surface atom": {"prefactor": "3.8e12, 3.8e12, 3.8e12, 3.8e12 (assumed to be that for hopping in the easiest direction, so these rates may be tenfold off or more)", "note": "The barrier is under 3 kT from 400 °C in RPBE. The motion is then no longer by separate hops, and the rate is only a scale.", "r²SCAN+rVV10": "2.6e9, 1.1e10, 6.0e10, 1.5e11", "PBEsol": "8.2e7, 7.1e8, 8.3e9, 3.2e10", "RPBE": "6.0e9, 2.2e10, 9.5e10, 2.2e11", "fastest_over_slowest": "72, 31, 11, 6.7"}}, "routes_in_r²SCAN+rVV10": {"barrier for hopping, in the easiest direction": "Routes of this height span the whole plane. On the corrected potential one of them has 2 moves, of 2.1 and 3.0 Å, and advances by (0.0, -5.0) Å.", "barrier for exchange with a surface atom": "On the corrected potential the Sb atom that is pushed out ends 3.7 Å from where the adatom was."}, "sites_and_saddles_in_r²SCAN+rVV10": {"lowest site": {"place": "0.3 Å from a fourfold hollow", "nearest_neighbours_A": "1 Cu at 2.35, 2 Cu at 2.42, 1 Sb at 2.54", "height_over_the_clean_slab's_outermost_atom_A": 1.09, "most_displaced_atom_of_the_slab": "Sb, by 0.27 Å", "adatom's_Bader_charge_e": 0.03, "adatom's_Hirshfeld_moment_muB": 0.0, "change_in_the_work_function_eV": -0.2, "atoms_around_the_adatom_A": "Cu 0.00 0.00 0.00; Cu 1.10 1.10 -1.76; Cu -1.45 0.96 -1.68; Cu 0.96 -1.45 -1.68; Sb -1.65 -1.66 -0.98; Cu -0.23 -0.23 -3.49; Sb -1.51 3.47 -1.05; Sb 3.47 -1.50 -1.05; Cu 3.59 1.01 -1.71; Cu 1.01 3.59 -1.71; Cu -0.23 2.31 -3.47; Cu 2.31 -0.23 -3.47"}, "saddle of the hop": {"energy_over_the_lowest_site_eV": 0.414, "place": "the site atop an atom", "nearest_neighbours_A": "1 Cu at 2.27, 2 Sb at 2.66", "height_over_the_clean_slab's_outermost_atom_A": 1.41, "most_displaced_atom_of_the_slab": "Sb, by 0.42 Å", "adatom's_Bader_charge_e": 0.08, "adatom's_Hirshfeld_moment_muB": 0.0, "change_in_the_work_function_eV": -0.18, "adatom's_rough_share_of_the_motion_along_the_path": 0.91, "atoms_around_the_adatom_A": "Cu 0.00 0.00 0.00; Cu 0.00 0.11 -2.27; Sb 0.00 2.45 -1.03; Sb 0.00 -2.37 -1.20; Cu 2.47 0.11 -2.04; Cu -2.48 0.11 -2.04; Cu 2.46 -2.42 -2.02; Cu -2.46 -2.42 -2.02; Cu -2.41 2.63 -2.01; Cu 2.41 2.63 -2.01"}, "saddle of the exchange": {"energy_over_the_lowest_site_eV": 0.187, "nearest_neighbours_A": "1 Cu at 2.31, 1 Cu at 2.32, 1 Cu at 2.46, 1 Sb at 2.46", "height_over_the_clean_slab's_outermost_atom_A": 0.72, "most_displaced_atom_of_the_slab": "Sb, by 1.39 Å, with its neighbours 1 Cu at 2.46, 2 Cu at 2.50, 1 Cu at 2.78 Å", "adatom's_Bader_charge_e": -0.03, "adatom's_Hirshfeld_moment_muB": 0.0, "change_in_the_work_function_eV": 0.03, "adatom's_rough_share_of_the_motion_along_the_path": 0.52, "atoms_around_the_adatom_A": "Cu 0.00 0.00 0.00; Cu 1.09 -1.48 -1.41; Cu -1.48 1.09 -1.41; Cu -1.46 -1.46 -1.35; Sb 1.74 1.74 0.18; Cu -0.21 -0.21 -3.09; Cu 0.86 3.51 -1.34; Cu 3.51 0.86 -1.34; Cu 2.29 -0.28 -3.14; Cu -0.28 2.29 -3.14; Cu 3.55 -1.60 -1.39; Cu -1.60 3.55 -1.38; Cu -0.24 -2.76 -3.10; Cu -2.76 -0.24 -3.10; Sb 1.01 -3.99 -0.78; Sb -3.99 1.01 -0.78"}, "end of the exchange": {"nearest_neighbours_A": "2 Cu at 2.41, 1 Cu at 2.48, 1 Sb at 2.51, 2 Cu at 2.52, 2 Cu at 2.53, 1 Cu at 2.55", "height_over_the_clean_slab's_outermost_atom_A": -0.63, "most_displaced_atom_of_the_slab": "Sb, by 2.04 Å, with its neighbours 1 Cu at 2.51, 2 Cu at 2.56, 1 Cu at 2.63 Å", "place": "in the place of the atom that it pushed out", "adatom's_Bader_charge_e": -0.06, "adatom's_Hirshfeld_moment_muB": 0.0, "change_in_the_work_function_eV": 0.14, "atoms_around_the_adatom_A": "Cu 0.00 0.00 0.00; Cu -2.41 0.04 -0.02; Cu 0.04 -2.41 -0.02; Cu -1.21 -1.21 -1.79; Sb 1.19 1.19 1.87; Cu -1.21 1.31 -1.78; Cu 1.31 -1.22 -1.78; Cu -0.03 2.53 0.06; Cu 2.53 -0.03 0.06; Cu 1.30 1.30 -1.76; Cu -2.45 -2.45 -0.03; Cu 0.04 0.04 -3.55; Cu -2.50 2.54 -0.03; Cu 2.54 -2.50 -0.03; Cu 2.54 2.53 0.06"}, "rearranged structure": {"energy_over_the_lowest_site_eV": -0.865, "nearest_neighbours_A": "1 Cu at 2.41, 2 Cu at 2.47, 2 Cu at 2.49, 1 Cu at 2.51, 1 Cu at 2.53, 1 Sb at 2.59", "height_over_the_clean_slab's_outermost_atom_A": -0.64, "most_displaced_atom_of_the_slab": "Cu, by 2.54 Å, with its neighbours 1 Cu at 2.44, 1 Cu at 2.52, 2 Cu at 2.53, 3 Cu at 2.54, 1 Sb at 2.56, 1 Sb at 2.64 Å", "adatom's_Bader_charge_e": -0.03, "adatom's_Hirshfeld_moment_muB": 0.0, "change_in_the_work_function_eV": 0.15, "atoms_around_the_adatom_A": "Cu 0.00 0.00 0.00; Cu -2.41 -0.09 0.02; Cu -1.20 1.25 -1.76; Cu 0.04 -2.47 0.01; Cu 0.08 2.49 0.00; Cu -1.20 -1.27 -1.77; Cu 1.34 1.23 -1.73; Cu 1.33 -1.27 -1.74; Sb 2.53 -0.04 0.58; Cu -2.38 2.48 0.04; Cu -2.45 -2.53 -0.02; Cu 0.07 -0.01 -3.53; Cu 2.58 2.52 0.00; Cu 2.58 -2.58 0.01; Sb -3.57 1.15 1.87"}}, "clean_surface": {"work_function_eV": {"r²SCAN+rVV10": 4.53, "PBEsol": 4.47, "RPBE": 4.25}}, "free_atom": {"moment_muB": {"r²SCAN+rVV10": 1.0, "PBEsol": 1.0, "RPBE": 1.0}}, "notes_on_the_results": {"doubts": ["The search met a structure in which the atom has gone beneath the surface, or displaced or reacted with its atoms, and which is 0.86 eV lower in r²SCAN+rVV10. So any barriers are those of a metastable adatom, and the barrier to that structure, which wasn't calculated, may be lower."]}, "run_times": ["r²SCAN+rVV10 relaxation of a bulk metal in the DFT code (1 atoms): 8 s on 8 vCPUs (AMD EPYC).", "r²SCAN+rVV10 relaxation of a clean slab (80 atoms): 393 s on 16 vCPUs (AMD EPYC).", "search for sites and paths on the learned potential PET-MAD-S v1.6.0 (81 atoms): 708 s on 8 vCPUs (AMD EPYC).", "r²SCAN+rVV10 single points that steer the search in the DFT code, 4 runs (81 atoms): 49 to 198 s each on 16 vCPUs (AMD EPYC).", "search for sites and paths on the learned potential PET-MAD-S v1.6.0, corrected to the DFT points so far, 3 runs (81 atoms): 545 to 827 s each on 8 vCPUs (AMD EPYC, Intel Xeon).", "r²SCAN+rVV10 points that settle a minimum, and its search for lower states, in the DFT code, 3 runs (81 atoms): 501 to 603 s each on 16 vCPUs (AMD EPYC).", "r²SCAN+rVV10 points that settle a saddle, and its search for lower states, in the DFT code, 2 runs (81 atoms): 607 to 728 s each on 16 vCPUs (AMD EPYC).", "r²SCAN+rVV10 single point of a clean slab, with the search for lower states, in the DFT code (80 atoms): 554 s on 16 vCPUs (AMD EPYC).", "r²SCAN+rVV10 states of a free atom in the DFT code (1 atoms): 31 s on 8 vCPUs (AMD EPYC).", "r²SCAN+rVV10 single points for the adatom's vibrations in the DFT code, 2 runs (81 atoms): 265 to 316 s each on 16 vCPUs (AMD EPYC).", "PBEsol relaxation of a bulk metal in the DFT code (1 atoms): 7 s on 8 vCPUs (AMD EPYC).", "PBEsol relaxation of a clean slab, 2 runs (80 atoms): 26 to 384 s each on 16 vCPUs (AMD EPYC).", "PBEsol single point of a clean slab, with the search for lower states, in the DFT code (80 atoms): 380 s on 16 vCPUs (Intel Xeon).", "PBEsol states of a free atom in the DFT code (1 atoms): 11 s on 8 vCPUs (AMD EPYC).", "PBEsol points that settle a minimum, and its search for lower states, in the DFT code (81 atoms): 331 s on 16 vCPUs (AMD EPYC).", "PBEsol points that settle a saddle, and its search for lower states, in the DFT code, 2 runs (81 atoms): 387 to 458 s each on 16 vCPUs (AMD EPYC).", "RPBE relaxation of a bulk metal in the DFT code (1 atoms): 6 s on 8 vCPUs (AMD EPYC).", "RPBE relaxation of a clean slab, 2 runs (80 atoms): 33 to 422 s each on 16 vCPUs (AMD EPYC).", "RPBE single point of a clean slab, with the search for lower states, in the DFT code (80 atoms): 448 s on 16 vCPUs (AMD EPYC).", "RPBE states of a free atom in the DFT code (1 atoms): 11 s on 8 vCPUs (AMD EPYC).", "RPBE points that settle a minimum, and its search for lower states, in the DFT code (81 atoms): 232 s on 16 vCPUs (AMD EPYC).", "RPBE points that settle a saddle, and its search for lower states, in the DFT code, 2 runs (81 atoms): 320 to 396 s each on 16 vCPUs (AMD EPYC)."]}